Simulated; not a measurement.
{"formula": "AlAsO4", "space_group": "I-4", "property": "Seebeck coefficient against doping and temperature", "of": {"carriers": "holes"}, "method": {"name": "Boltzmann equation at a constant relaxation time, on r²SCAN's bands with spin–orbit coupling", "program": "The DFT code and BoltzTraP2 26.3.1", "known_error": "In our only tests with gaps over 1 eV in r²SCAN, on three oxides and TiCoSb, whose gaps reach 2.2 eV, it fell short of all 14 measured coefficients, typically by a third."}, "notes": ["BoltzTraP2 interpolated the bands from 112 k-points that symmetry leaves distinct, and misses further points near the edges by about 1 meV.", "Each mass is that of one parabolic band with as many holes and the same conductivity or Seebeck coefficient.", "The values without an axis are for grains of all orientations side by side.", "While one sign of carrier conducts, the coefficient depends on how the relaxation time changes with energy, and not on its length. The second set of values has scattering in proportion to the density of states, which in doped crystals missed measurements by more, nearly always falling short, and sometimes had the wrong sign.", "Doping only moves the Fermi level in the static crystal's bands, which is crude at 10²¹ per cm³. Phonon drag and polarons are left out, and whether the crystal can be so doped or so heated isn't calculated.", "The remaining notes are on the crystal's structure and ground state.", "A real form can lie above another if it is made at high pressure or temperature. DFT can also misrank two forms, as r²SCAN puts rutile above anatase, and hcp Co above bcc.", "The gap in r²SCAN is typically 20 to 30% too narrow, by our tests."], "caution": "Some of these results are doubtful; see the notes after them.", "structure": {"cell": {"a": 5.088, "c": 7.556}, "sites": [["Al", "2a", 0, 0, 0], ["As", "2c", 0, 0.5, 0.25], ["O", "8g", 0.1268, 0.2587, 0.126]], "relaxed_in": "r²SCAN", "starting_structure": "a calculated one from the Materials Project"}, "values": {"net_doping_per_cm3": [1e+18, 1e+19, 1e+20, 1e+21], "seebeck_coefficient_microvolt_per_K": {"300 K": [892, 694, 495, 298], "600 K": [931, 732, 534, 335], "900 K": [943, 745, 546, 347]}, "seebeck_coefficient_with_scattering_by_density_of_states_microvolt_per_K": {"300 K": [856, 658, 461, 269], "600 K": [966, 768, 569, 373], "900 K": [995, 797, 599, 400]}, "seebeck_coefficient_by_axis_microvolt_per_K": {"a": {"300 K": [903, 705, 506, 308], "600 K": [934, 736, 537, 338], "900 K": [944, 746, 547, 348]}, "c": {"300 K": [860, 662, 464, 267], "600 K": [920, 722, 523, 325], "900 K": [939, 740, 542, 343]}}, "conductivity_over_relaxation_time_1e18_per_ohm_m_s": {"300 K": [0.0017, 0.017, 0.17, 1.6], "600 K": [0.0012, 0.012, 0.12, 1.2], "900 K": [0.00099, 0.0099, 0.099, 0.98]}, "conductivity_over_relaxation_time_by_axis_1e18_per_ohm_m_s": {"a": {"300 K": [0.0019, 0.019, 0.18, 1.8], "600 K": [0.0014, 0.014, 0.14, 1.4], "900 K": [0.0012, 0.012, 0.12, 1.1]}, "c": {"300 K": [0.0013, 0.013, 0.13, 1.3], "600 K": [0.00081, 0.0081, 0.081, 0.79], "900 K": [0.00064, 0.0064, 0.064, 0.63]}}, "fermi_level_below_the_valence_band_top_eV": {"300 K": [-0.21, -0.15, -0.09, -0.03], "600 K": [-0.47, -0.35, -0.23, -0.11], "900 K": [-0.74, -0.56, -0.38, -0.2]}, "conductivity_mass_in_electron_masses": {"300 K": [17, 17, 17, 17], "600 K": [23, 23, 23, 23], "900 K": [28, 28, 29, 29]}, "seebeck_mass_in_electron_masses": {"300 K": [22, 22, 22, 22], "600 K": [15, 15, 15, 14], "900 K": [11, 11, 11, 11]}, "highest_power_factor_over_relaxation_time_1e10_W_per_m_K2_s": {"300 K": 15, "600 K": 13, "900 K": 12}, "doping_at_that_power_factor_per_cm3": {"300 K": 1e+21, "600 K": 1e+21, "900 K": 1e+21}, "seebeck_coefficient_at_that_power_factor_microvolt_per_K": {"300 K": 298, "600 K": 335, "900 K": 347}, "gap_of_these_bands_eV": 5.36}, "ground_state": {"method": "r²SCAN", "program": "dft", "energy_above_hull_meV_per_atom": 13, "magnetic_order": "none"}, "notes_on_the_results": {"notes": ["The holes are so heavy that they may hop rather than move in bands, which the calculation assumes.", "The bands have a gap of 5.36 eV, against a gap of 5.37 eV without spin–orbit coupling.", "Within 0.3 eV of their top, the valence bands have maxima at Γ (one valley, shared by 2 bands) and at the zone-boundary point k = (0.5, 0.5, 0) (2 valleys, in one spin–orbit branch, 0.12 eV lower). Here k is in the reciprocal axes of the conventional cell. Valleys with a barrier of under 15 meV between them count as one. Where the coupling parts the spins, a valley that is named for a point may lie beside it.", "The highest power factor is sought among the dopings of 10¹⁷ to 10²¹ per cm³ that give the coefficient the carriers' own sign, and leave the Fermi level within 0.5 eV of the gap. At 300, 600 and 900 K it is still rising at one of those limits.", "The remaining notes are on the crystal's structure and ground state.", "The crystal lies 13 meV per atom above another structure of this formula, a measured one (COD 9008401) in space group P3_221."]}, "run_times": {"this_property": ["r²SCAN+SOC single point with band energies, 2 runs (6 atoms, 5×5×5 k-mesh): 7 s (bands at 67 k-points) and 7 s (bands at 48 k-points) on 16 vCPUs (AMD EPYC).", "r²SCAN+SOC single point with band energies (6 atoms, 5×5×5 k-mesh, bands at 21 k-points): 11 s on 4 vCPUs (AMD EPYC).", "BoltzTraP2, band interpolation and Boltzmann transport (6 atoms, 14 bands, 112 irreducible k-points): 12 s on 4 vCPUs (AMD EPYC).", "BoltzTraP2, band interpolation and search for valleys (6 atoms, 14 bands, 112 irreducible k-points): 4 s on 4 vCPUs (AMD EPYC).", "Together these used 5.5 vCPU-minutes."]}}